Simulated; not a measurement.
{"formula": "YNiGe3", "space_group": "Cmmm", "property": "the elastic constants, and the bulk, shear and Young's moduli, in a hybrid", "method": {"name": "small strains in a hybrid, starting from the crystal as relaxed in HSEsol", "program": "dft", "run_in": "HSEsol", "as_run": ["The DFT code strained the relaxed crystal in HSEsol. Its stresses are corrected for a coarse k-mesh by runs of r²SCAN. r²SCAN has next to no gap there, so a second coarse mesh checks that correction."], "in_general": "The crystal is strained slightly along each independent direction, in the hybrid that relaxed it and its own magnetic order. Each cell's atoms are relaxed on a coarse k-mesh, and r²SCAN's change of stress on a fine one corrects for that, except in a magnetic or correlated insulator, or where a strain nearly closes r²SCAN's gap. The moduli are Hill's means at 0 K. The DFT code relaxes the crystal and each strained cell's atoms, and gives the stresses. Our own scripts combine them and fit the constants.", "caveats": ["Those differ slightly, which adds to the error of any difference between the runs, and can by itself fail a check."]}, "caution": "Some of these results are doubtful; see the notes after them.", "values": {"bulk_modulus_in_GPa": 117, "shear_modulus_in_GPa": 78, "Young's_modulus_in_GPa": 192}, "structure": {"cell": {"a": 4.015, "b": 21.335, "c": 4.032}, "sites": [["Y", "4i", 0, 0.1683, 0], ["Ni", "4j", 0, 0.3899, 0.5], ["Ge", "4i", 0, 0.4428, 0], ["Ge", "4j", 0, 0.0571, 0.5], ["Ge", "4j", 0, 0.2838, 0.5]], "relaxed_in": "HSEsol", "starting_structure": "a calculated one from the Materials Project"}, "notes_on_the_results": {"notes": ["The DFT code strained the relaxed crystal in HSEsol. Its stresses are corrected for a coarse k-mesh by runs of r²SCAN. r²SCAN has next to no gap there, so a second coarse mesh checks that correction.", "Elastic constants in GPa (atoms relaxed under strains of about 2%, x along a and y in the plane of a and b): C₁₁ = 224, C₁₂ = 70.9, C₁₃ = 48.7, C₂₂ = 289, C₂₃ = 55.6, C₃₃ = 203, C₄₄ = 59.0, C₅₅ = 72.8, C₆₆ = 84.8.", "A polycrystal, by Hill's mean: bulk modulus 117 GPa, shear modulus 78.1 GPa, Young's modulus 192 GPa, Poisson's ratio 0.23.", "A strain moves atoms by up to 0.11 Å, so a constant may depend on the strain's size.", "With 100 k-points on the coarse mesh in place of 72, the bulk and shear moduli are 117 and 77.1 GPa, and single strains' stiffnesses move by up to 4%.", "Held at HSEsol's lattice and not its own, and with its atoms relaxed, r²SCAN gives a bulk modulus of 124 GPa and a shear modulus of 76.1 GPa."], "on_the_method": {"caveats": ["With 100 k-points on the coarse mesh in place of 72, the bulk and shear moduli are 117 and 77.1 GPa, and single strains' stiffnesses move by up to 4%."]}}, "run_times": {"this_calculation": ["r²SCAN relaxation in a fixed cell for the elastic constants, 7 runs (10 atoms, 14×14×14 k-mesh): from 3.0 min (5 steps) to 9.4 min (7 steps) on 16 vCPUs, summing to 35 min.", "HSEsol relaxation in a fixed cell for the elastic constants, 6 runs (10 atoms, 72 k-points): from 4.4 min (4 steps) to 12 min (8 steps) on 16 vCPUs, summing to 42 min.", "r²SCAN single point for the elastic constants, 12 runs (10 atoms): from 8 s (72 k-points) to 14 s (100 k-points) on 4 vCPUs (AMD EPYC), summing to 2.3 min.", "r²SCAN single point for the elastic constants, 6 runs (10 atoms, 14×14×14 k-mesh): 34 to 68 s each on 16 vCPUs, summing to 4.2 min.", "HSEsol single point for the elastic constants, 6 runs (10 atoms, 100 k-points): 77 s to 2.0 min each on 16 vCPUs, summing to 9.2 min.", "Together these used 24 vCPU-hours."]}}